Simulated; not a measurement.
{"formula": "CaTa2O6", "space_group": "Pm-3", "property": "shifts of the vibrations at Γ with pressure", "method": {"name": "harmonic modes at Γ, from force constants by perturbation theory in r²SCAN, in cells with 2% less and more volume, with the shape and atoms relaxed", "program": "The DFT code, with our own scripts for the modes and their slopes", "known_error": "In our tests on 14 insulators without moments, half of 62 measured slopes, all under 10 cm⁻¹ per GPa, were met within 0.4, and nine in ten within 1.1."}, "notes": ["A Grüneisen parameter is −d ln ν/d ln V, and a slope is that times the frequency over the bulk modulus, both at zero pressure and 0 K.", "A line whose frequency is imaginary or zero is given no shift.", "Under 50 cm⁻¹ neither a Grüneisen parameter nor a slope counts as a value, since a small error in the forces can change them much.", "In our tests, two codes' Grüneisen parameters differed by up to 0.15 for lines above 170 cm⁻¹, and mostly by up to 0.4 for those from 90 to 150, and none under 90 was compared. For a line near 90 cm⁻¹ that pressure softens fast, they were −5.9 and −4.4.", "Polar modes are taken at their transverse frequencies.", "A negative frequency is an imaginary one.", "The values leave out spin–orbit coupling.", "The remaining notes are on the crystal's structure and ground state.", "A real form can lie above another if it is made at high pressure or temperature. DFT can also misrank two forms, as r²SCAN puts rutile above anatase, and hcp Co above bcc.", "The gap in r²SCAN is typically 20 to 30% too narrow, by our tests.", "With spin–orbit coupling a gap in r²SCAN is usually too narrow, so it needn't be nearer the real one than the gap without."], "caution": "Some of these results are doubtful; see the notes after them.", "values": {"highest_mode_slope_cm-1_per_GPa": null, "highest_mode_gruneisen_parameter": null, "least_gruneisen_parameter_of_modes_from_50_cm-1": null, "modes": [{"frequency_cm-1": -87, "symmetry": "Tu", "allowed_in": "infrared", "gruneisen_parameter": null, "slope_cm-1_per_GPa": null, "kinetic_energy_and_motion": "Ca 52%, O 40%"}, {"frequency_cm-1": -77, "symmetry": "Tu", "allowed_in": "infrared", "gruneisen_parameter": null, "slope_cm-1_per_GPa": null, "kinetic_energy_and_motion": "O 57%, Ca 40%"}, {"frequency_cm-1": 42, "symmetry": "Eg", "allowed_in": "Raman", "gruneisen_parameter": null, "slope_cm-1_per_GPa": null, "kinetic_energy_and_motion": "O 98%"}, {"frequency_cm-1": 55, "symmetry": "Tg", "allowed_in": "Raman", "gruneisen_parameter": null, "slope_cm-1_per_GPa": null, "kinetic_energy_and_motion": "Ta 92%"}, {"frequency_cm-1": 60, "symmetry": "Au", "allowed_in": "neither Raman nor infrared", "gruneisen_parameter": null, "slope_cm-1_per_GPa": null, "kinetic_energy_and_motion": "Ta 100%"}, {"frequency_cm-1": 62, "symmetry": "Eu", "allowed_in": "neither Raman nor infrared", "gruneisen_parameter": null, "slope_cm-1_per_GPa": null, "kinetic_energy_and_motion": "Ta 100%"}, {"frequency_cm-1": 64, "symmetry": "Tg", "allowed_in": "Raman", "gruneisen_parameter": null, "slope_cm-1_per_GPa": null, "kinetic_energy_and_motion": "Ta 99%"}, {"frequency_cm-1": 113, "symmetry": "Tu", "allowed_in": "infrared", "gruneisen_parameter": null, "slope_cm-1_per_GPa": null, "kinetic_energy_and_motion": "Ca 50%, O 32%, Ta 18%"}, {"frequency_cm-1": 130, "symmetry": "Tg", "allowed_in": "Raman", "gruneisen_parameter": null, "slope_cm-1_per_GPa": null, "kinetic_energy_and_motion": "O 92%"}, {"frequency_cm-1": 134, "symmetry": "Tu", "allowed_in": "infrared", "gruneisen_parameter": null, "slope_cm-1_per_GPa": null, "kinetic_energy_and_motion": "Ca 41%, O 39%, Ta 19%"}, {"frequency_cm-1": 157, "symmetry": "Tu", "allowed_in": "infrared", "gruneisen_parameter": null, "slope_cm-1_per_GPa": null, "kinetic_energy_and_motion": "Ca 40%, Ta 37%, O 23%"}, {"frequency_cm-1": 179, "symmetry": "Ag", "allowed_in": "Raman", "gruneisen_parameter": null, "slope_cm-1_per_GPa": null, "kinetic_energy_and_motion": "Ta 58%, O 42%"}, {"frequency_cm-1": 183, "symmetry": "Tu", "allowed_in": "infrared", "gruneisen_parameter": null, "slope_cm-1_per_GPa": null, "kinetic_energy_and_motion": "Ca 49%, O 29%, Ta 22%"}, {"frequency_cm-1": 190, "symmetry": "Tg", "allowed_in": "Raman", "gruneisen_parameter": null, "slope_cm-1_per_GPa": null, "kinetic_energy_and_motion": "O 68%, Ta 32%"}, {"frequency_cm-1": 207, "symmetry": "Eg", "allowed_in": "Raman", "gruneisen_parameter": null, "slope_cm-1_per_GPa": null, "kinetic_energy_and_motion": "Ta 62%, O 38%"}, {"frequency_cm-1": 223, "symmetry": "Tu", "allowed_in": "infrared", "gruneisen_parameter": null, "slope_cm-1_per_GPa": null, "kinetic_energy_and_motion": "O 75%, Ca 17%"}, {"frequency_cm-1": 235, "symmetry": "Ag", "allowed_in": "Raman", "gruneisen_parameter": null, "slope_cm-1_per_GPa": null, "kinetic_energy_and_motion": "O 93%"}, {"frequency_cm-1": 265, "symmetry": "Tu", "allowed_in": "infrared", "gruneisen_parameter": null, "slope_cm-1_per_GPa": null, "kinetic_energy_and_motion": "Ca 41%, O 33%, Ta 26%"}, {"frequency_cm-1": 269, "symmetry": "Eg", "allowed_in": "Raman", "gruneisen_parameter": null, "slope_cm-1_per_GPa": null, "kinetic_energy_and_motion": "O 87%"}, {"frequency_cm-1": 289, "symmetry": "Tu", "allowed_in": "infrared", "gruneisen_parameter": null, "slope_cm-1_per_GPa": null, "kinetic_energy_and_motion": "O 51%, Ca 32%, Ta 17%"}, {"frequency_cm-1": 294, "symmetry": "Tg", "allowed_in": "Raman", "gruneisen_parameter": null, "slope_cm-1_per_GPa": null, "kinetic_energy_and_motion": "Ta 67%, O 33%"}, {"frequency_cm-1": 301, "symmetry": "Tg", "allowed_in": "Raman", "gruneisen_parameter": null, "slope_cm-1_per_GPa": null, "kinetic_energy_and_motion": "O 99%"}, {"frequency_cm-1": 324, "symmetry": "Tu", "allowed_in": "infrared", "gruneisen_parameter": null, "slope_cm-1_per_GPa": null, "kinetic_energy_and_motion": "O 93%"}, {"frequency_cm-1": 335, "symmetry": "Ag", "allowed_in": "Raman", "gruneisen_parameter": null, "slope_cm-1_per_GPa": null, "kinetic_energy_and_motion": "O 97%"}, {"frequency_cm-1": 340, "symmetry": "Tu", "allowed_in": "infrared", "gruneisen_parameter": null, "slope_cm-1_per_GPa": null, "kinetic_energy_and_motion": "O 82%"}, {"frequency_cm-1": 357, "symmetry": "Tg", "allowed_in": "Raman", "gruneisen_parameter": null, "slope_cm-1_per_GPa": null, "kinetic_energy_and_motion": "O 99%"}, {"frequency_cm-1": 376, "symmetry": "Tu", "allowed_in": "infrared", "gruneisen_parameter": null, "slope_cm-1_per_GPa": null, "kinetic_energy_and_motion": "O 62%, Ta 30%"}, {"frequency_cm-1": 381, "symmetry": "Tu", "allowed_in": "infrared", "gruneisen_parameter": null, "slope_cm-1_per_GPa": null, "kinetic_energy_and_motion": "O 66%, Ta 24%"}, {"frequency_cm-1": 411, "symmetry": "Ag", "allowed_in": "Raman", "gruneisen_parameter": null, "slope_cm-1_per_GPa": null, "kinetic_energy_and_motion": "O 73%, Ta 27%"}, {"frequency_cm-1": 428, "symmetry": "Eg", "allowed_in": "Raman", "gruneisen_parameter": null, "slope_cm-1_per_GPa": null, "kinetic_energy_and_motion": "O 85%"}, {"frequency_cm-1": 444, "symmetry": "Tu", "allowed_in": "infrared", "gruneisen_parameter": null, "slope_cm-1_per_GPa": null, "kinetic_energy_and_motion": "O 99%"}, {"frequency_cm-1": 447, "symmetry": "Ag", "allowed_in": "Raman", "gruneisen_parameter": null, "slope_cm-1_per_GPa": null, "kinetic_energy_and_motion": "O 95%"}, {"frequency_cm-1": 492, "symmetry": "Eg", "allowed_in": "Raman", "gruneisen_parameter": null, "slope_cm-1_per_GPa": null, "kinetic_energy_and_motion": "O 93%"}, {"frequency_cm-1": 518, "symmetry": "Au", "allowed_in": "neither Raman nor infrared", "gruneisen_parameter": null, "slope_cm-1_per_GPa": null, "kinetic_energy_and_motion": "O 100%; stretches Ta–O"}, {"frequency_cm-1": 519, "symmetry": "Eu", "allowed_in": "neither Raman nor infrared", "gruneisen_parameter": null, "slope_cm-1_per_GPa": null, "kinetic_energy_and_motion": "O 100%; stretches Ta–O"}, {"frequency_cm-1": 544, "symmetry": "Tg", "allowed_in": "Raman", "gruneisen_parameter": null, "slope_cm-1_per_GPa": null, "kinetic_energy_and_motion": "O 100%; stretches Ta–O"}, {"frequency_cm-1": 551, "symmetry": "Tg", "allowed_in": "Raman", "gruneisen_parameter": null, "slope_cm-1_per_GPa": null, "kinetic_energy_and_motion": "O 100%; stretches Ta–O"}, {"frequency_cm-1": 572, "symmetry": "Tu", "allowed_in": "infrared", "gruneisen_parameter": null, "slope_cm-1_per_GPa": null, "kinetic_energy_and_motion": "O 100%; stretches Ta–O"}, {"frequency_cm-1": 628, "symmetry": "Eu", "allowed_in": "neither Raman nor infrared", "gruneisen_parameter": null, "slope_cm-1_per_GPa": null, "kinetic_energy_and_motion": "O 100%; stretches Ta–O"}, {"frequency_cm-1": 648, "symmetry": "Tg", "allowed_in": "Raman", "gruneisen_parameter": null, "slope_cm-1_per_GPa": null, "kinetic_energy_and_motion": "O 100%; stretches Ta–O"}, {"frequency_cm-1": 887, "symmetry": "Tu", "allowed_in": "infrared", "gruneisen_parameter": null, "slope_cm-1_per_GPa": null, "kinetic_energy_and_motion": "O 99%; stretches Ta–O"}, {"frequency_cm-1": 930, "symmetry": "Tg", "allowed_in": "Raman", "gruneisen_parameter": null, "slope_cm-1_per_GPa": null, "kinetic_energy_and_motion": "O 100%; stretches Ta–O"}, {"frequency_cm-1": 963, "symmetry": "Au", "allowed_in": "neither Raman nor infrared", "gruneisen_parameter": null, "slope_cm-1_per_GPa": null, "kinetic_energy_and_motion": "O 100%; stretches Ta–O"}], "bulk_modulus_GPa": 171}, "structure": {"cell": {"a": 7.781}, "sites": [["Ca", "1a", 0, 0, 0], ["Ca", "3c", 0, 0.5, 0.5], ["Ta", "8i", 0.2508, 0.2508, 0.2508], ["O", "12j", 0, 0.2226, 0.2747], ["O", "12k", 0.5, 0.2895, 0.2173]], "relaxed_in": "r²SCAN", "starting_structure": "a calculated one from the Materials Project"}, "ground_state": {"method": "r²SCAN", "program": "dft", "energy_above_hull_meV_per_atom": 87, "magnetic_order": "none"}, "notes_on_the_results": {"notes": ["The line at 42 cm⁻¹ moves too unevenly on the two sides to have a single slope. Squeezing and stretching give Grüneisen parameters of 7.52 and 2.52. Any other figure for such a line is the mean of the two sides', and counts as no value.", "An imaginary frequency means that in r²SCAN the crystal would distort along that vibration. Moving the atoms along the vibration at 87i cm⁻¹ would lower the space group to Pmm2 or R3, or further, depending on how its components are combined.", "No shift counts as a value, since the structure is unstable as calculated.", "Its harmonic spectrum, by frozen waves, has a mode of 87i cm⁻¹ at Γ, so the crystal may distort at 0 K, and all of this is for the undistorted structure.", "The remaining notes are on the crystal's structure and ground state.", "The crystal lies 87 meV per atom above another structure of this formula, a measured one (COD 9012587) in space group Pnma.", "The ground state's band edges weren't searched for again with spin–orbit coupling, so its gap with that may be too wide."]}, "run_times": {"this_property": ["r²SCAN relaxation in a fixed cell, 3 runs (36 atoms, 5×5×5 k-mesh): from 12 s (1 step) to 22 s (4 steps) on 16 vCPUs (AMD EPYC), summing to 56 s.", "r²SCAN DFPT Γ-point phonons with their ground state, 3 runs (36 atoms, 32 k-points): 1.7 to 2.0 min each on 16 vCPUs (AMD EPYC), summing to 5.6 min.", "Together these used 1.7 vCPU-hours."]}}